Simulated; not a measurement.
{"formula": "V3Al", "space_group": "Pm-3n", "property": "magnetic moments under pressure", "method": {"name": "r²SCAN, from cells of slightly less and more volume with the shape and atoms relaxed, at 0 K", "program": "dft", "known_error": "In our tests of r²SCAN on three strongly magnetic metals, the net moment's fall with pressure was within 12% of the measured one in two of them, but three times too small in YFe₂, and in 29 crystals whose d ln m/d ln V was 1 or more, another meta-GGA found no magnetic order in half, and typically differed by a factor of two in the rest."}, "notes": ["r²SCAN can give V, Cr or Mn moments that are too large, or that the real metal lacks, and may then make it far too soft. In one test, on ten metals in which a third or more of the atoms were of those elements and had at least 1 μB, three bulk moduli were 24 to 43% below the measured ones, and the rest within 18%.", "The remaining notes are on the crystal's structure and ground state.", "A real form can lie above another if it is made at high pressure or temperature. DFT can also misrank two forms, as r²SCAN puts rutile above anatase, and hcp Co above bcc.", "r²SCAN can give a metal moments that are too large, or that the real one lacks, and can choose the wrong order."], "caution": "Some of these results are doubtful; see the notes after them.", "values": {"log_moment_slope_with_log_volume": 3.13, "hydrostatic_bulk_modulus_GPa": 128}, "structure": {"cell": {"a": 4.843}, "sites": [["V", "6c", 0.25, 0, 0.5], ["Al", "2a", 0, 0, 0]], "relaxed_in": "r²SCAN", "starting_structure": "a calculated one from the Materials Project"}, "ground_state": {"method": "r²SCAN", "program": "dft", "energy_above_hull_meV_per_atom": 96, "magnetic_order": "antiferromagnetic"}, "notes_on_the_results": {"notes": ["With 2% less and more volume (steps of 0.02 in ln V), and the shape and atoms relaxed, in the same magnetic order, the pressure changes by +2.67 and −2.44 GPa, which is a bulk modulus of 128 GPa.", "The integral of the spin density's size, which is 1.10 μB per atom, changes by −6.35% when squeezed and by +6.16% when stretched, so d ln m/d ln V is 3.13.", "Its elastic constants didn't settle whether the structure is mechanically stable, and these results are for it with its symmetry kept.", "The remaining notes are on the crystal's structure and ground state.", "The crystal lies 96 meV per atom above another structure of this formula, one from our own calculations in space group Fm-3m.", "In its magnetic order, a distortion strains the crystal by up to 0.9% and shifts atoms by up to 0.06 Å, which is averaged out in the structure that is given."]}, "run_times": {"this_property": ["r²SCAN relaxation in a fixed cell, 5 runs (8 atoms, 864 k-points, spin-polarised): from 23 s (1 step) to 1.9 min (3 steps) on 16 vCPUs (AMD EPYC), summing to 4.6 min."]}}